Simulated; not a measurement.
{"formula": "C14H18Co2N2O14", "space_group": "P-1", "property": "relaxed structure and formation energy", "method": {"name": "r²SCAN+U+rVV10 (U = 2.3 eV on Co)", "program": "dft", "known_error": "On molecular and organic crystals with hydrogen in our tests, none with a Hubbard U, it put 14 formation energies 0.1 eV per atom below their measured enthalpies, and made volumes 5% too small, on average. Its competing phases and elements may have used any of our builds. Put on one zero, their energies agreed within 0.13 meV per atom in nine of ten, but about one magnetic run in fifty ended in another state."}, "notes": ["The hull is built from a list of measured and predicted phases of these elements, in the same method. Most of those were relaxed by a learned potential and then loosely by DFT, which in a few left the potential's cell as it was.", "The energies of the metals with a U, and of O₂, F₂ and Cl₂, each have a shift that is fitted to measured formation enthalpies.", "The formation energy leaves out zero-point energy, which matters with so much hydrogen.", "An organic compound can lie far above the hull and still keep, since its bonds change only over high barriers.", "The groups are judged by their atoms' distances, and leave out bonds to metals.", "A label such as H1 counts that element's sites, in the structure's order.", "The formation energy is relative to N₂ molecules, H₂ molecules, Co's fitted energy, graphite and O₂'s fitted energy.", "Our list of phases has no other structure of this formula, so none was compared.", "In our tests on oxides, the gap in r²SCAN with a U missed measured ones by 0.5 eV on average, and was about as often too wide as too narrow.", "r²SCAN+U+rVV10 can choose the wrong magnetic order, or give one to a crystal that really has none."], "caution": "Some of these results are doubtful; see the notes after them.", "values": {"formation_energy_eV_per_atom": -0.717, "energy_above_hull_meV_per_atom": 139, "band_gap_eV": 2.76, "gap_is_direct": true, "least_direct_gap_eV": 2.76, "density_g_per_cm3": 2.03, "volume_Å3_per_atom": 9.08, "magnetic_order": "antiferromagnetic", "kind_of_order_is_decided_in_this_method": true, "net_moment_μB_per_formula_unit": 0.0, "covalent_groups_of_non_metals_per_formula_unit": {"C4H4N2": 1, "H2O": 6, "C10H2O8": 1}, "dimensions_of_bonding": 2, "is_polar": false, "nearest_neighbours_Å": {"H–O": 0.97, "H–C": 1.08, "C–O": 1.25, "N–C": 1.34, "C–C": 1.38, "Co–O": 2.05}, "neighbours": {"N": "2 C at 1.34 Å (118° apart) and 1 Co at 2.09 Å", "H1, H4 and H6": "1 C at 1.08 to 1.09 Å", "H2, H7 and H8": "1 O at 0.97 to 0.98 Å, facing 1 O at 1.77 to 1.97 Å (O–H···O 169 to 176°)", "H3, H5 and H9": "1 O at 0.99 to 1.00 Å, facing 1 O at 1.64 to 1.71 Å (O–H···O 162 to 171°)", "Co": "5 O at 2.05 to 2.17 Å and 1 N at 2.09 Å [CoO₅N octahedron, angles 61 to 103°]", "C1 and C4": "1 H at 1.08 to 1.09 Å, 1 N at 1.34 Å and 1 C at 1.38 Å (N–C–C 121°)", "C2 and C3": "3 C at 1.39 to 1.50 Å", "C5": "1 H at 1.08 Å and 2 C at 1.39 Å (C–C–C 121°)", "C6 and C7": "2 O at 1.25 to 1.27 Å (120 to 125° apart) and 1 C at 1.49 to 1.50 Å", "O1": "1 C at 1.25 Å", "O2, O4 and O6": "1 C at 1.26 to 1.27 Å and 1 Co at 2.05 to 2.17 Å (C–O–Co 89 to 126°)", "O3": "2 H at 0.97 and 0.98 Å (106° apart)", "O5 and O7": "2 H at 0.98 to 1.00 Å (108 to 110° apart) and 1 Co at 2.05 to 2.11 Å"}, "lowest_mixture_of_other_formulas": [{"formula": "(NH4)2CO3·H2O", "space_group": "Pnma", "share_of_atoms": 0.34, "formation_energy_eV_per_atom": -0.868, "structure_is_from": "OQMD"}, {"formula": "H2O", "space_group": "R-3", "share_of_atoms": 0.24, "formation_energy_eV_per_atom": -1.085, "structure_is_from": "the Materials Project"}, {"formula": "C", "share_of_atoms": 0.22}, {"formula": "CoCO3", "space_group": "R-3c", "share_of_atoms": 0.2, "formation_energy_eV_per_atom": -1.506, "structure_is_from": "the Materials Project"}], "energy_above_that_mixture_meV_per_atom": 139}, "structure": {"cell": {"a": 7.206, "b": 7.978, "c": 9.253, "alpha": 97.55, "beta": 102.08, "gamma": 115.59}, "sites": [["N", "2i", 0.172, 0.0648, 0.4412], ["H", "2i", 0.0002, 0.1914, 0.7257], ["H", "2i", 0.1883, 0.0243, 0.8906], ["H", "2i", 0.2214, 0.6876, 0.5294], ["H", "2i", 0.3132, 0.3119, 0.6179], ["H", "2i", 0.3142, 0.5904, 0.4192], ["H", "2i", 0.3358, 0.4942, 0.987], ["H", "2i", 0.3807, 0.844, 0.3376], ["H", "2i", 0.4187, 0.1695, 0.9969], ["H", "2i", 0.5072, 0.9177, 0.2154], ["Co", "2i", 0.3972, 0.1773, 0.3228], ["C", "2i", -0.0002, 0.893, 0.3761], ["C", "2i", 0.0886, 0.4176, 0.0986], ["C", "2i", 0.1024, 0.5804, 0.895], ["C", "2i", 0.1728, 0.1725, 0.5651], ["C", "2i", 0.1893, 0.4978, 0.9939], ["C", "2i", 0.187, 0.3238, 0.1954], ["C", "2i", 0.2092, 0.6605, 0.7796], ["O", "2i", 0.0967, 0.6689, 0.6608], ["O", "2i", 0.1228, 0.1468, 0.1511], ["O", "2i", 0.3339, 0.1081, 0.8899], ["O", "2i", 0.3472, 0.4254, 0.3135], ["O", "2i", 0.338, 0.7142, 0.479], ["O", "2i", 0.4096, 0.7106, 0.8106], ["O", "2i", 0.3965, 0.9205, 0.262]], "relaxed_in": "r²SCAN+U+rVV10 (U = 2.3 eV on Co)", "before_relaxation": {"source": "a measured one from the Crystallography Open Database", "space_group": "P-1", "cell": {"a": 7.234, "b": 8.069, "c": 9.397, "alpha": 96.11, "beta": 102.35, "gamma": 116.05}, "sites": [["N", "2i", 0.17, 0.0684, 0.4397], ["H", "2i", 0.0034, 0.1752, 0.7041], ["H", "2i", 0.218, 0.023, 0.897], ["H", "2i", 0.232, 0.683, 0.512], ["H", "2i", 0.2834, 0.2904, 0.6045], ["H", "2i", 0.297, 0.596, 0.438], ["H", "2i", 0.3093, 0.4908, 0.985], ["H", "2i", 0.376, 0.856, 0.326], ["H", "2i", 0.424, 0.16, 0.98], ["H", "2i", 0.49, 0.916, 0.23], ["Co", "2i", 0.4014, 0.1833, 0.3228], ["C", "2i", 0.0009, 0.8992, 0.3806], ["C", "2i", 0.0899, 0.4195, 0.0978], ["C", "2i", 0.0975, 0.5761, 0.8926], ["C", "2i", 0.1681, 0.1702, 0.56], ["C", "2i", 0.1846, 0.4947, 0.9911], ["C", "2i", 0.1922, 0.3277, 0.1941], ["C", "2i", 0.2038, 0.6544, 0.7769], ["O", "2i", 0.0931, 0.6602, 0.66], ["O", "2i", 0.138, 0.1581, 0.1484], ["O", "2i", 0.3414, 0.1001, 0.8937], ["O", "2i", 0.3431, 0.4254, 0.313], ["O", "2i", 0.343, 0.7086, 0.4829], ["O", "2i", 0.4033, 0.7048, 0.8083], ["O", "2i", 0.4038, 0.9337, 0.2703]]}}, "measured": ["Measured at 298 K: a = 7.234 Å, b = 8.069 Å, c = 9.397 Å, α = 96.11°, β = 102.35° and γ = 116.05° (Yang et al., Acta Crystallographica E, 2003; COD 2202372). The relaxed volume is 3.1% smaller. In the measured cell, the relaxed fractional coordinates put every atom but H within 0.12 Å of its measured place, and every H within 0.25 Å. A measured place of H is often rough, above all where it was found with X-rays, which hardly see H and put it too near the atom that it is bonded to."], "notes_on_the_results": {"notes": ["DFT reaches this structure both by itself and after a learned potential has taken the relaxation's first steps. No distortion of lower symmetry was looked for, except any that an order of spins or orbitals brings, so the crystal may be unstable against one.", "The lowest orders that were compared lie within 1 meV per magnetic atom of each other, so in this method the crystal would order only below about 10 K, if at all, unless other pairs of spins couple more strongly.", "The strongest bonds, judged by their lengths, form layers and separate H₂O groups, and the shortest contact between those is H–O at 1.67 Å. That joins two of one kind of part, and not parts of different kinds. Between atoms other than H it is O–O at 2.63 Å.", "Occupations of the d shells' natural orbitals, out of 1 for each spin, with U = 2.3 eV on Co: Co, majority 1.00 × 4, 0.99 and minority 0.99, 0.98, 0.13, 0.10, 0.02.", "The electrons with a U may settle in several states, and this is the lowest that a search found in this cell.", "The band gap is direct, at the zone-boundary point k = (0, 0.5, −0.5). Here k is in the reciprocal axes of the conventional cell."]}, "run_times": {"relaxation_and_ground_state": ["The learned potential PET-OMat, first guess at the structure, which DFT may not use (50 atoms): 23 s on 4 vCPUs (AMD EPYC).", "r²SCAN+U+rVV10 single point, 30 runs: from 9 s (100 atoms, 9 k-points, spin-polarised, light settings) to 47 s (50 atoms, 24 k-points, spin-polarised) on 16 vCPUs, summing to 9.9 min.", "r²SCAN+U+rVV10 search for the lowest filling of the orbitals, 3 runs (50 atoms, 8 k-points, spin-polarised, light settings): 51 s to 8.5 min each on 16 vCPUs (Intel Xeon), summing to 17 min.", "r²SCAN+U+rVV10 relaxation, 4 runs (50 atoms, spin-polarised): from 44 s (18 k-points, 8 steps) to 2.9 min (100 k-points, 2 steps) on 16 vCPUs, summing to 6.0 min.", "r²SCAN+U+rVV10 single point with band energies, 3 runs (50 atoms, 100 k-points, spin-polarised): from 57 s (bands at 24 k-points) to 3.9 min (bands at 107 k-points) on 16 vCPUs, summing to 6.9 min.", "Together these used 11 vCPU-hours."]}}